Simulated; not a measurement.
{"material": "amorphous Er₁O₀.₉₁N₀.₃₉ on monolayer MoSe₂", "family": "amorphous insulators on monolayer channels", "design": {"channel": "MoSe2", "host": "Er", "guest": null, "share": 0.3, "nitrogen": 0.3}, "what": "one periodic stack of amorphous Er₁O₀.₉₁N₀.₃₉ and monolayer MoSe₂, with two interfaces", "formula": "Er51Mo12H8N21O49Se24", "method": "A stack is periodic, with one perfect trigonal prismatic sheet of 12 formula units between the two faces of a film of the insulator. The film was melted and quenched alone by the learned potential PET-MAD, with every mass set to 25 u, and four hydrogens on each face, which extra anions balance (two H₂O in an oxide). Restraints kept it within 21 Å, the anions apart, and each hydrogen on an anion near its face. That potential, with D3's dispersion, laid the sheet on the film and set the stack's height. Then r²SCAN+rVV10 relaxed its atoms for up to about eight steps at Γ, and r²SCAN at one other k-point lined up the sheet and the film's middle by the potentials at their atoms. The insulator's edges are medians over 6 cells of the glass alone, which PET-MAD quenched and r²SCAN relaxed. They are from PBE0 with 1/ε∞ of exact exchange, in one snapshot of PET-MAD's zero-point and 300 K vibrations. The sheet is cut from the 2H crystal, as r²SCAN+rVV10 relaxes that. Its edges are the free sheet's in HSE06, each moved as spin–orbit coupling moves r²SCAN's. The code is our DFT code, but for the crystal, the spin–orbit shifts and the glass's ε∞, which are VASP's.", "check_against_measurements": {"summary": "This method failed its check, against 20 barriers for holes by photoemission on MoS₂ and WS₂ of one or more layers. A change of insulator was 1.31 eV off (root mean square), where 0.5 was allowed and predicting no change gives 1.28. The values were 1.0 eV off, and the worst, one each of TiO₂ and ZnO, 2.5 eV. Three changes of channel on silica were 0.95 eV off, against 0.57. Six conduction edges by internal photoemission were from 0.4 eV too low to 1.4 eV too high. These figures are from before hydrogen was tethered to the anions in the melt. The channel's gap, which the barrier for electrons subtracts, is unchecked, as are the density, the permittivity and the bonds.", "properties": {}}, "known_limit": "Where our DFT code holds a lanthanide's 4f shell in the core, it uses pslibrary's PAW files with an added f projector. That projector was set by agreement with VASP, so a repeat in VASP isn't wholly independent.", "caveats": ["The barriers rest on the dipoles of the film's faces, which the potential and the assumed amount of hydrogen set, and the standard errors leave that out. The potential feels no long-range field, and nothing keeps a film unpolarised. So a stack's barriers are for the film's middle, between faces whose own can differ by 2 eV. An insulator that is grown on a sheet may meet it quite differently, and its screening of the sheet's gap isn't included.", "A stack has a gap if r²SCAN gives it over 0.3 eV at its one k-point. The others are averaged in, and the mean is unsound if they are the majority.", "The learned potential treated Er as Y. DFT has Er with its 4f shell in the core, so the edges leave out any 4f levels.", "By our own rule, a cell is partly crystallised if its cations' strongest Bragg peak is over half a perfect crystal's. Glassy ones have 0.15 to 0.4 of it, and some lie between.", "The hybrid's gaps of these glasses can miss those of real films by about 2 eV either way. Silica's is 9.9 eV against a measured 8.9 (Afanas'ev and Stesmans, 2000).", "The quick quench leaves defects in some films, such as molecules of water, or silicon with under four anions."], "this_stack": {"electron_barrier_ev": 2.012, "hole_barrier_ev": -0.363, "r2scan_gap_at_one_k_point_ev": 0.516}, "mean_of_all_stacks": {"electron_barrier_ev": null, "hole_barrier_ev": null, "percent_with_a_gap": 25.0}, "partly_crystallised": false, "strongest_bragg_peak_of_the_cations": 0.445, "closest_pair_across_without_hydrogen": {"atoms": "Se–O", "angstrom": 2.87}, "hydrogens_on_no_anion": 0, "oxygens_with_two_or_more_hydrogens": 0, "quench_ps": 14.7, "structure_from_learned_potential": {"lattice_angstrom": [[11.46, 0.0, 0.0], [-5.73, 9.924, 0.0], [0.0, 0.0, 25.022]], "sites_fractional": [["Mo", 0.1596, 0.6615, 0.067], ["Se", 0.8282, 0.3277, 0.0025], ["Se", 0.8266, 0.329, 0.1317], ["Mo", 0.3255, 0.9937, 0.066], ["Se", 0.9913, 0.6598, 0.0002], ["Se", 0.9928, 0.6638, 0.133], ["Mo", 0.1618, 0.1608, 0.0657], ["Se", 0.8245, 0.8266, 0.9987], ["Se", 0.8231, 0.8279, 0.1295], ["Mo", 0.3269, 0.4955, 0.0667], ["Se", 0.9958, 0.1631, 0.9999], ["Se", 0.9927, 0.1543, 0.1302], ["Mo", 0.4932, 0.8284, 0.0654], ["Se", 0.1581, 0.4947, 0.0016], ["Se", 0.1614, 0.4954, 0.1335], ["Mo", 0.4924, 0.3285, 0.0668], ["Se", 0.1594, 0.9936, 0.9988], ["Se", 0.1587, 0.9935, 0.1321], ["Mo", 0.657, 0.6612, 0.0655], ["Se", 0.327, 0.3292, 0.9998], ["Se", 0.3264, 0.3286, 0.1329], ["Mo", 0.8241, 0.9937, 0.0641], ["Se", 0.4913, 0.6609, 0.9993], ["Se", 0.4935, 0.6637, 0.1323], ["Mo", 0.6583, 0.1602, 0.0664], ["Se", 0.3243, 0.8263, 0.9997], ["Se", 0.3279, 0.8283, 0.1318], ["Mo", 0.8252, 0.4961, 0.0672], ["Se", 0.4931, 0.1622, 0.0001], ["Se", 0.4911, 0.1603, 0.1326], ["Mo", 0.9917, 0.8282, 0.0654], ["Se", 0.6583, 0.4946, 0.0011], ["Se", 0.6578, 0.4963, 0.1332], ["Mo", 0.9954, 0.3276, 0.0675], ["Se", 0.6581, 0.996, 0.9987], ["Se", 0.66, 0.9944, 0.1317], ["O", 0.6885, 0.3202, 0.5813], ["Er", 0.5525, 0.3328, 0.8449], ["Er", 0.1638, 0.4262, 0.2749], ["O", 0.814, 0.5865, 0.6892], ["O", 0.4828, 0.605, 0.459], ["Er", 0.1831, 0.6097, 0.6073], ["O", 0.7484, 0.4227, 0.8955], ["O", 0.0094, 0.3925, 0.596], ["N", 0.4531, 0.9817, 0.3261], ["N", 0.2801, 0.503, 0.8815], ["Er", 0.1319, 0.205, 0.6179], ["O", 0.5205, 0.9263, 0.7342], ["Er", 0.4689, 0.6047, 0.3689], ["O", 0.8984, 0.757, 0.432], ["O", 0.1035, 0.3776, 0.3616], ["Er", 0.1516, 0.5813, 0.8373], ["Er", 0.547, 0.2786, 0.3803], ["O", 0.6868, 0.2012, 0.2465], ["O", 0.5475, 0.4276, 0.647], ["Er", 0.6154, 0.5068, 0.7311], ["Er", 0.8761, 0.6269, 0.8558], ["Er", 0.6074, 0.8153, 0.7042], ["O", 0.2311, 0.7676, 0.5504], ["N", 0.2946, 0.2119, 0.5587], ["Er", 0.6606, 0.0395, 0.3075], ["Er", 0.2098, 0.2439, 0.3734], ["O", 0.807, 0.9051, 0.7443], ["Er", 0.6825, 0.7367, 0.2639], ["N", 0.1064, 0.7274, 0.6575], ["Er", 0.2726, 0.4914, 0.7355], ["Er", 0.8381, 0.9486, 0.5845], ["Er", 0.8653, 0.9467, 0.8298], ["O", 0.2022, 0.3042, 0.4599], ["Er", 0.7315, 0.3586, 0.491], ["O", 0.7661, 0.8892, 0.4915], ["N", 0.9589, 0.2594, 0.2398], ["Er", 0.3362, 0.6785, 0.4773], ["Er", 0.8438, 0.2844, 0.816], ["N", 0.4032, 0.5704, 0.2782], ["Er", 0.0263, 0.7577, 0.263], ["N", 0.2018, 0.292, 0.697], ["O", 0.2052, 0.8289, 0.4353], ["Er", 0.1345, 0.9053, 0.824], ["Er", 0.1229, 0.0915, 0.4967], ["O", 0.5641, 0.1698, 0.4518], ["Er", 0.4639, 0.9058, 0.5854], ["N", 0.7214, 0.7531, 0.6321], ["Er", 0.9145, 0.8229, 0.6972], ["Er", 0.3219, 0.0507, 0.2888], ["O", 0.8768, 0.0709, 0.328], ["O", 0.9134, 0.1195, 0.6484], ["O", 0.0127, 0.7044, 0.3497], ["N", 0.3978, 0.7257, 0.6389], ["O", 0.7996, 0.5781, 0.2735], ["O", 0.4313, 0.3906, 0.36], ["N", 0.3095, 0.0016, 0.7645], ["O", 0.59, 0.8631, 0.2626], ["Er", 0.7471, 0.5484, 0.6045], ["Er", 0.8841, 0.2507, 0.3864], ["O", 0.9326, 0.8348, 0.8712], ["O", 0.6563, 0.4653, 0.434], ["Er", 0.8601, 0.4224, 0.2705], ["Er", 0.8181, 0.9184, 0.397], ["O", 0.1068, 0.5536, 0.468], ["Er", 0.0479, 0.716, 0.4951], ["N", 0.0906, 0.5714, 0.2802], ["Er", 0.2858, 0.1847, 0.7555], ["O", 0.2905, 0.5099, 0.5495], ["O", 0.6272, 0.1947, 0.8245], ["Er", 0.1206, 0.5938, 0.3746], ["Er", 0.3853, 0.4108, 0.5067], ["Er", 0.1764, 0.9131, 0.6041], ["O", 0.6781, 0.5355, 0.8158], ["O", 0.5807, 0.5311, 0.5494], ["N", 0.3436, 0.709, 0.3827], ["N", 0.3967, 0.0242, 0.635], ["O", 0.041, 0.0511, 0.4125], ["O", 0.9391, 0.5002, 0.8102], ["O", 0.2453, 0.8619, 0.2469], ["O", 0.6922, 0.0342, 0.5803], ["N", 0.8567, 0.2649, 0.4738], ["O", 0.1121, 0.7301, 0.8677], ["O", 0.0012, 0.1443, 0.5425], ["Er", 0.7962, 0.5946, 0.3646], ["Er", 0.0574, 0.3569, 0.51], ["O", 0.5141, 0.26, 0.2849], ["O", 0.0583, 0.8938, 0.5316], ["Er", 0.004, 0.0675, 0.2642], ["N", 0.2157, 0.2435, 0.2806], ["Er", 0.3632, 0.7725, 0.2833], ["O", 0.2049, 0.6435, 0.7542], ["Er", 0.4221, 0.3893, 0.2674], ["N", 0.4906, 0.5991, 0.7203], ["Er", 0.4885, 0.5857, 0.6215], ["O", 0.8013, 0.2401, 0.7224], ["O", 0.8898, 0.8562, 0.2417], ["N", 0.8952, 0.1447, 0.866], ["O", 0.1027, 0.9582, 0.3049], ["Er", 0.0991, 0.902, 0.3878], ["O", 0.984, 0.7528, 0.769], ["O", 0.6951, 0.0245, 0.4], ["O", 0.84, 0.5786, 0.5239], ["Er", 0.5498, 0.1241, 0.7473], ["N", 0.7863, 0.3618, 0.3542], ["N", 0.0706, 0.0761, 0.795], ["Er", 0.8153, 0.2325, 0.6278], ["O", 0.3382, 0.2795, 0.8369], ["Er", 0.9894, 0.1743, 0.7335], ["O", 0.4795, 0.891, 0.4939], ["Er", 0.704, 0.6611, 0.4817], ["Er", 0.4192, 0.9554, 0.4129], ["O", 0.3149, 0.1027, 0.3815], ["N", 0.085, 0.3594, 0.7922], ["Er", 0.3085, 0.8428, 0.7102], ["O", 0.042, 0.9808, 0.6392], ["N", 0.6935, 0.7229, 0.3528], ["Er", 0.9857, 0.5871, 0.7272], ["Er", 0.4713, 0.2351, 0.6059], ["Er", 0.6965, 0.0441, 0.4876], ["Er", 0.1368, 0.2614, 0.8566], ["O", 0.5121, 0.2965, 0.7532], ["H", 0.9886, 0.2935, 0.2015], ["H", 0.581, 0.2387, 0.2687], ["H", 0.6583, 0.1694, 0.2105], ["H", 0.8579, 0.1995, 0.2343], ["H", 0.3143, 0.5397, 0.9188], ["H", 0.834, 0.1177, 0.8991], ["H", 0.3637, 0.5113, 0.8631], ["H", 0.7588, 0.3863, 0.9286]]}, "structure_after_r2scan": {"lattice_angstrom": [[11.46, 0.0, 0.0], [-5.73, 9.924, 0.0], [0.0, 0.0, 25.022]], "sites_fractional": [["Mo", 0.1415, 0.6306, 0.0712], ["Se", 0.8095, 0.2978, 0.0043], ["Se", 0.8094, 0.2986, 0.1354], ["Mo", 0.3075, 0.9616, 0.0708], ["Se", 0.9749, 0.6303, 0.004], ["Se", 0.9747, 0.6318, 0.1377], ["Mo", 0.143, 0.1291, 0.07], ["Se", 0.8071, 0.7945, 0.0023], ["Se", 0.8045, 0.7947, 0.1353], ["Mo", 0.309, 0.4639, 0.0704], ["Se", 0.9768, 0.13, 0.0032], ["Se", 0.9742, 0.1238, 0.1353], ["Mo", 0.4746, 0.7966, 0.0698], ["Se", 0.1405, 0.4634, 0.0048], ["Se", 0.1441, 0.4646, 0.1374], ["Mo", 0.4744, 0.2959, 0.071], ["Se", 0.1418, 0.9622, 0.0035], ["Se", 0.1409, 0.9623, 0.1372], ["Mo", 0.6398, 0.6288, 0.0695], ["Se", 0.3091, 0.2972, 0.0038], ["Se", 0.3089, 0.2974, 0.1375], ["Mo", 0.8071, 0.9612, 0.0687], ["Se", 0.474, 0.6299, 0.0033], ["Se", 0.4758, 0.6311, 0.1369], ["Mo", 0.6412, 0.1299, 0.0699], ["Se", 0.3067, 0.7954, 0.0039], ["Se", 0.3096, 0.7962, 0.1376], ["Mo", 0.8078, 0.4652, 0.0705], ["Se", 0.4737, 0.1292, 0.0041], ["Se", 0.4742, 0.1283, 0.1373], ["Mo", 0.9736, 0.7967, 0.07], ["Se", 0.6392, 0.4617, 0.0045], ["Se", 0.6402, 0.4637, 0.1377], ["Mo", 0.9764, 0.2958, 0.0706], ["Se", 0.6405, 0.9635, 0.0029], ["Se", 0.6425, 0.9633, 0.1361], ["O", 0.6924, 0.3316, 0.5778], ["Er", 0.5648, 0.3516, 0.8368], ["Er", 0.1643, 0.4332, 0.2799], ["O", 0.8183, 0.597, 0.6829], ["O", 0.4884, 0.6178, 0.459], ["Er", 0.1917, 0.6188, 0.6039], ["O", 0.7452, 0.4551, 0.8956], ["O", 0.0173, 0.4031, 0.5945], ["N", 0.461, 0.9919, 0.3314], ["N", 0.2658, 0.5054, 0.8796], ["Er", 0.1374, 0.2026, 0.6156], ["O", 0.5271, 0.9368, 0.7295], ["Er", 0.4724, 0.6108, 0.3714], ["O", 0.9012, 0.768, 0.4326], ["O", 0.1046, 0.3826, 0.3637], ["Er", 0.1519, 0.5845, 0.8266], ["Er", 0.5501, 0.2899, 0.3841], ["O", 0.6957, 0.2086, 0.2542], ["O", 0.5521, 0.4359, 0.6422], ["Er", 0.6197, 0.5128, 0.7242], ["Er", 0.8829, 0.6372, 0.8462], ["Er", 0.6113, 0.822, 0.7023], ["O", 0.2396, 0.7726, 0.5473], ["N", 0.3052, 0.2302, 0.5574], ["Er", 0.6654, 0.0453, 0.3135], ["Er", 0.2078, 0.2526, 0.3764], ["O", 0.8135, 0.9141, 0.7394], ["Er", 0.6869, 0.7461, 0.2703], ["N", 0.1151, 0.7364, 0.6519], ["Er", 0.276, 0.4995, 0.7239], ["Er", 0.8393, 0.9628, 0.5822], ["Er", 0.8806, 0.9602, 0.8223], ["O", 0.209, 0.3166, 0.4605], ["Er", 0.74, 0.3701, 0.4898], ["O", 0.7692, 0.9002, 0.4918], ["N", 0.9685, 0.2599, 0.2433], ["Er", 0.3396, 0.69, 0.4758], ["Er", 0.8565, 0.2937, 0.8015], ["N", 0.4054, 0.5752, 0.2808], ["Er", 0.0324, 0.7642, 0.269], ["N", 0.2097, 0.2927, 0.6936], ["O", 0.2076, 0.8249, 0.4329], ["Er", 0.138, 0.9101, 0.8151], ["Er", 0.1371, 0.108, 0.4964], ["O", 0.5703, 0.1825, 0.453], ["Er", 0.4686, 0.912, 0.5833], ["N", 0.7242, 0.7673, 0.6309], ["Er", 0.9102, 0.8286, 0.6897], ["Er", 0.3252, 0.0555, 0.2963], ["O", 0.8821, 0.0753, 0.3312], ["O", 0.9221, 0.1304, 0.6447], ["O", 0.0165, 0.7126, 0.3532], ["N", 0.4033, 0.7329, 0.6366], ["O", 0.8054, 0.5863, 0.2784], ["O", 0.4294, 0.395, 0.3632], ["N", 0.3184, 0.0111, 0.7599], ["O", 0.5943, 0.8695, 0.2694], ["Er", 0.7467, 0.55, 0.5999], ["Er", 0.8882, 0.2598, 0.3901], ["O", 0.9386, 0.8421, 0.8637], ["O", 0.6587, 0.4758, 0.4346], ["Er", 0.8603, 0.4314, 0.2772], ["Er", 0.826, 0.9295, 0.4007], ["O", 0.1112, 0.5601, 0.4674], ["Er", 0.0557, 0.7213, 0.4946], ["N", 0.0849, 0.5734, 0.2833], ["Er", 0.297, 0.1964, 0.7531], ["O", 0.2937, 0.5247, 0.5453], ["O", 0.6455, 0.2188, 0.8197], ["Er", 0.1247, 0.6041, 0.3772], ["Er", 0.3899, 0.4278, 0.5069], ["Er", 0.1827, 0.9169, 0.6003], ["O", 0.6885, 0.5473, 0.8064], ["O", 0.5878, 0.5478, 0.5476], ["N", 0.3462, 0.7111, 0.3817], ["N", 0.399, 0.0297, 0.6292], ["O", 0.0472, 0.061, 0.4145], ["O", 0.9412, 0.5057, 0.8018], ["O", 0.2509, 0.8676, 0.2544], ["O", 0.696, 0.0428, 0.5794], ["N", 0.8623, 0.2732, 0.476], ["O", 0.113, 0.7333, 0.8573], ["O", 0.01, 0.1521, 0.5413], ["Er", 0.8018, 0.6059, 0.368], ["Er", 0.0641, 0.3655, 0.5109], ["O", 0.5138, 0.2642, 0.2898], ["O", 0.0911, 0.9118, 0.5233], ["Er", 0.0081, 0.0713, 0.2699], ["N", 0.2179, 0.2486, 0.285], ["Er", 0.3726, 0.7826, 0.291], ["O", 0.2107, 0.6524, 0.7464], ["Er", 0.4215, 0.3926, 0.2748], ["N", 0.4941, 0.6054, 0.7171], ["Er", 0.502, 0.602, 0.6192], ["O", 0.8059, 0.2482, 0.7151], ["O", 0.892, 0.8629, 0.2441], ["N", 0.9065, 0.1577, 0.8559], ["O", 0.1057, 0.9626, 0.3098], ["Er", 0.1007, 0.9077, 0.3923], ["O", 0.988, 0.7643, 0.7613], ["O", 0.7084, 0.0394, 0.4022], ["O", 0.846, 0.5894, 0.5215], ["Er", 0.5507, 0.1296, 0.7466], ["N", 0.7923, 0.3739, 0.3597], ["N", 0.082, 0.0859, 0.79], ["Er", 0.8235, 0.2414, 0.6251], ["O", 0.3492, 0.2964, 0.8314], ["Er", 0.0031, 0.1809, 0.7279], ["O", 0.4831, 0.9027, 0.4926], ["Er", 0.7064, 0.6707, 0.4804], ["Er", 0.419, 0.9715, 0.4167], ["O", 0.3194, 0.1047, 0.3868], ["N", 0.0941, 0.3705, 0.783], ["Er", 0.3178, 0.8528, 0.705], ["O", 0.0429, 0.9823, 0.6321], ["N", 0.6965, 0.7312, 0.357], ["Er", 0.9927, 0.6053, 0.7198], ["Er", 0.4759, 0.2427, 0.6026], ["Er", 0.6988, 0.0546, 0.4878], ["Er", 0.1437, 0.2741, 0.8469], ["O", 0.5193, 0.305, 0.7484], ["H", 0.987, 0.2926, 0.2047], ["H", 0.5822, 0.244, 0.2753], ["H", 0.6644, 0.1758, 0.2186], ["H", 0.8663, 0.2098, 0.2444], ["H", 0.2887, 0.5399, 0.9178], ["H", 0.8373, 0.1271, 0.8865], ["H", 0.3551, 0.5189, 0.8649], ["H", 0.7689, 0.4021, 0.9182]]}, "definitions": "The barrier for holes is the channel's valence edge less the insulator's, and that for electrons is the insulator's conduction edge less the channel's. By our own rule, the glass's valence edge passes over one filled level for every 20 anions, which in oxides usually puts it 0.2 to 0.7 eV under the highest, and with nitrogen can put it further. Its conduction edge passes over up to as many empty levels that are spread over fewer than ten atoms.", "notes_on_the_results": {"why_null": "Most of this design's stacks have no gap, so charge can cross their interfaces and pin the line-up. The mean barriers are left null, as are those of each stack with no gap."}, "run_times": ["r²SCAN and HSE06 on the channel in our DFT code, 2 runs (3 to 12 atoms): 10 to 58 s each on 16 vCPUs (AMD EPYC).", "melt, quench and vibrations of the glass with PET-MAD, 6 runs (99 atoms): 1,935 to 2,659 s each on 4 vCPUs (AMD EPYC).", "r²SCAN relaxation of the glass in our DFT code, 6 runs (99 atoms): 198 to 2,080 s each on 16 vCPUs (AMD EPYC, Intel Xeon).", "levels of the glass in our DFT code, once with HSE06 and twice with dielectric-dependent PBE0, 6 runs (99 atoms): 238 to 650 s each on 16 vCPUs (AMD EPYC, Intel Xeon).", "melt and quench of the film with PET-MAD, 16 runs (129 atoms): 1,368 to 2,570 s each on 4 vCPUs (AMD EPYC, Intel Xeon).", "relaxation of the sheet on the film with PET-MAD and D3, 16 runs (165 atoms): 214 to 756 s each on 4 vCPUs (AMD EPYC).", "r²SCAN+rVV10 relaxation of the stack in our DFT code, 16 runs (165 atoms): 118 to 369 s each on 16 vCPUs (AMD EPYC, Intel Xeon)."]}